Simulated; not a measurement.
{"formula": "Na4Y3UTe8", "space_group": "R-3m", "property": "magnetic ordering temperature, exchange couplings and magnons", "method": {"name": "r²SCAN linear response, with a classical Monte Carlo", "program": "The DFT code and UppASD 6.0.2", "known_error": "Our tests had too few crystals with such spins to give its error."}, "notes": ["These values belong to the calculated collinear order, which may well not be the real one, and another order would have others.", "The spins are turned slightly, with all the electrons free to relax, and the energy is mapped on E = −Σ J e·e over pairs of unit vectors, so a positive J favours parallel spins.", "The response is on a k-mesh of 36 points, with 332 empty bands and a smearing of 0.05 eV.", "The Curie–Weiss temperature is much rougher than an ordering temperature, and can have the wrong sign where couplings compete.", "With the same couplings, quantum spins S would have mean-field and Curie–Weiss temperatures (S + 1)/S times as large as these classical ones.", "The remaining notes are on the crystal's structure and ground state.", "A partly filled 5f shell has several states in r²SCAN, and a calculation can end in one that is up to 0.1 eV per atom above the lowest, with another gap and another ranking of the magnetic orders.", "The ground state's moments on uranium are the spins alone, without the orbital moments that spin–orbit coupling brings. The real moments on uranium, and their order, may be quite different, or they may vanish.", "The ground state's band edges weren't searched for again with spin–orbit coupling, so its gap with that may be too wide. The ground state's two gaps alone don't show whether spin–orbit coupling has inverted the bands.", "With spin–orbit coupling a gap in r²SCAN+rVV10 is usually too narrow, unless the bands are inverted, so it needn't be nearer the real one than the gap without.", "r²SCAN+rVV10 can choose the wrong magnetic order, or give one to a crystal that really has none."], "caution": "Some of these results are doubtful; see the notes after them.", "structure": {"cell": {"a": 8.854, "c": 22.301}, "sites": [["Na", "3a", 0, 0, 0], ["Na", "9e", 0.5, 0, 0], ["Y", "9d", 0.5, 0, 0.5], ["U", "3b", 0, 0, 0.5], ["Te", "6c", 0, 0, 0.245], ["Te", "18h", 0.1636, 0.8364, 0.0872]], "relaxed_in": "r²SCAN+rVV10", "starting_structure": "a calculated one from the Alexandria database"}, "values": {"neel_temperature_K": null}, "ground_state": {"method": "r²SCAN+rVV10", "program": "dft", "energy_above_hull_meV_per_atom": 3, "magnetic_order": "antiferromagnetic", "kind_of_order_is_decided_in_this_method": false}, "notes_on_the_results": {"notes": ["Because of the f moments of U, none of the figures below is given as a value.", "In this calculation it is an insulator, with a gap of 0.43 eV. That is judged on a k-mesh, between whose points so narrow a gap may close. Its spins are U 3.01 μB, with what they induce around them. Spin–orbit coupling is left out, and the functional describes the f moments of U badly, so what follows may be far from the truth.", "The chief couplings in meV, each with the first atom's number of such neighbours and how their spins lie: U–U +0.32 (6 at 8.85 Å, 67% opposed).", "All of one atom's couplings add up to: U −0.57 meV. In such a sum each counts as positive where it favours this order. The model fades them out between 7 and 14 Å, and each sum is of the faded ones, though the chief couplings are given whole. Pairs that the crystal's symmetry relates have different couplings in this order, which no Heisenberg model on a rigid lattice would give. The couplings are therefore averaged, and then add up to: U −0.53 meV. In the model, parallel spins lie 1.1 meV per spin below this order, with the structure held.", "Cooled in UppASD, the model ends in another collinear order, 1.1 meV per spin below this order. In that state the U–U pairs at 8.85 Å that are opposed in this order have a mean cosine of +1.00, and the U–U pairs at 9.02 Å that are parallel in this order have a mean cosine of −1.00. That is for the averaged couplings. With those that were calculated, a small turn lowers this order's energy markedly, so a canted state or another order may lie lower.", "In a classical Monte Carlo (UppASD) the cooled state orders at 3.8 K, against 6.3 K in mean field. That state isn't the collinear order that was calculated. Couplings from small turns may not hold so far from the calculated order, so they suggest only that turning some spins would lower it. In one direction its order has next to no stiffness, since its layers or chains are hardly coupled or since couplings cancel, and a lone layer or chain of such spins never quite orders. So the Monte Carlo's figure is only an estimate: the temperature at which the order spreads across the finite sample that was simulated, or across one of its layers. Whether and where the real crystal orders would depend on its anisotropy and on quantum fluctuations, which are left out. The Curie–Weiss temperature is +6.1 K for these classical spins.", "In our tests this response put near neighbours' couplings up to about 4 meV too far in favour of the order that it started from. With couplings as weak as these, that can decide whether the order is stable, and raise its temperature and its magnons' energies and speeds.", "The remaining notes are on the crystal's structure and ground state.", "In r²SCAN+rVV10, a gap as narrow as this crystal's is often half the real one, or less."]}, "run_times": {"this_property": ["r²SCAN single point (32 atoms, 18 k-points, spin-polarised, light settings): 3.7 min on 16 vCPUs (Intel Xeon).", "r²SCAN single point with exchange couplings (32 atoms, 36 k-points, spin-polarised): 31 min on 32 vCPUs (Intel Xeon).", "UppASD, classical Heisenberg Monte Carlo temperature scan with the model's ground state (2 spins and 18 couplings per cell, supercells of some thousands of spins): 36 s on 16 vCPUs (AMD EPYC).", "Together these used 17 vCPU-hours."]}}